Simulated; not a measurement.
{"formula": "Ag2S", "space_group": "Cmcm", "property": "spin–orbit splittings at the band edges", "method": {"name": "r²SCAN with spin–orbit coupling", "program": "dft", "known_error": "In our tests on 11 semiconductors with no atom heavier than tellurium, r²SCAN's split-off energies were typically 5% under the measured ones (in Carrier and Wei, arXiv:cond-mat/0403409), while its gaps are usually too narrow, and its spin splittings have had only one test against measurement (Sakano et al., arXiv:1205.3005)."}, "notes": ["The bands, and so the gap, were made self-consistent with spin–orbit coupling, with no atom moved.", "The crystal has an inversion, which with time reversal keeps every level twofold, so no band's spins are split.", "Coordinates of k are in the reciprocal axes of the conventional cell.", "The remaining notes are on the crystal's structure and ground state.", "r²SCAN puts Cu's and Ag's filled d levels too high, so such a compound's gap is typically 0.6 to 1.1 eV too narrow, and can close."], "caution": "The crystal's structure or ground state is in some doubt; see the notes after the results.", "structure": {"cell": {"a": 4.76, "b": 6.963, "c": 7.379}, "sites": [["Ag", "4a", 0, 0, 0], ["Ag", "4c", 0, 0.387, 0.25], ["S", "4c", 0, 0.7751, 0.25]], "relaxed_in": "r²SCAN", "starting_structure": "a measured one from the Crystallography Open Database"}, "values": {"r²SCAN_gap_without_the_coupling_eV": 1.49, "r²SCAN_gap_with_the_coupling_eV": 1.48, "valence_top_at": "zone-boundary point k = (0.5, 0.5, 0)", "conduction_bottom_at": "near k = (0, 0.09, 0)", "valence_spin_splitting_meV": 0, "valence_spin_splitting_coefficient_α_eV_Å": 0, "conduction_spin_splitting_meV": 0, "conduction_spin_splitting_coefficient_α_eV_Å": 0}, "measured": ["Measured on Ag2S (α, P21/c): band gap 0.9 eV (bulk, approximate value).", "Measured on Ag2S (monoclinic, P21/c): band gap 1.0 eV.", "Measured on Ag2S (P21/c): band gap 1.1 eV (approximate value)."], "ground_state": {"method": "r²SCAN", "program": "dft", "energy_above_hull_meV_per_atom": 0, "magnetic_order": "none"}, "notes_on_the_results": {"notes": ["Without the coupling, neither edge is a threefold level that lies clear of the other bands, so no split-off energy is given.", "The remaining notes are on the crystal's structure and ground state.", "Its volume ends 8% larger than in the measured structure from which it began, which is beyond the usual error.", "The crystal's relaxation began in space group P2_1/c with 12 atoms in the primitive cell, and ended within 0.03 Å of the higher symmetry of space group Cmcm.", "Only estimates put some other structures of this formula higher, so one may still be lower. They rest partly on a stored DFT result in the DFT code's r²SCAN+rVV10, shifted by a fit to the scale of the DFT code's r²SCAN, and partly on a structure that a learned potential relaxed, and DFT didn't."]}, "run_times": {"this_property": ["r²SCAN+SOC single point with band energies (6 atoms, 96 k-points, with a search for the band edges): 36 s on 16 vCPUs (AMD EPYC)."]}}